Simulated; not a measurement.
{"formula": "La6InSe5", "space_group": "C2/m", "property": "plasma frequency and Fermi velocity", "method": {"name": "r²SCAN+rVV10", "program": "The DFT code and BoltzTraP2 26.3.1", "known_error": "In our tests on 28 metals, its plasma frequencies missed the measured ones by 13% in the median and were mostly too high, most of all in the magnets Fe and FeSn, at 1.7 and 2.6 times the measured."}, "notes": ["BoltzTraP2 interpolated the bands from 1241 irreducible k-points. The sums over the Fermi surface are at 300 K, without spin–orbit coupling. The plasma frequency is Drude's, unscreened. All electrons are taken to have one mean free path λ, which isn't calculated. Correlations that make electrons heavier are left out."], "structure": {"cell": {"a": 7.56, "b": 13.099, "c": 7.553, "beta": 109.5}, "sites": [["La", "4i", 0.2548, 0, 0.748], ["La", "8j", 0.2463, 0.3308, 0.7467], ["In", "2a", 0, 0, 0], ["Se", "2d", 0, 0.5, 0.5], ["Se", "4g", 0, 0.3331, 0], ["Se", "4h", 0, 0.1643, 0.5]], "relaxed_in": "r²SCAN+rVV10", "starting_structure": "a calculated one from the Alexandria database"}, "values": {"plasma_frequency_eV": 3.2, "rms_fermi_velocity_1e5_m_per_s": 4.97, "resistivity_times_mean_free_path_1e-16_ohm_m2": 24.7, "lowest_plasma_frequency_eV": 3.02, "highest_plasma_frequency_eV": 3.35, "resistivity_times_mean_free_path_along_best_axis_1e-16_ohm_m2": 23.0, "resistivity_times_mean_free_path_along_worst_axis_1e-16_ohm_m2": 26.4}, "ground_state": {"method": "r²SCAN+rVV10", "program": "dft", "energy_above_hull_meV_per_atom": 29, "magnetic_order": "none"}, "notes_on_the_results": {"notes": ["The plasma frequency is 3.35 eV at 7° from the normal to the ab plane, 3.21 at 7° from a and 3.02 along b, with a root mean square of 3.20. On their own k-mesh, these sums have 0.47 states per eV and atom at the Fermi level.", "The resistivity times λ is 23.0 × 10⁻¹⁶ Ω m² at 2° from the normal to the ab plane, 24.8 at 2° from a and 26.4 along b, with a harmonic mean of 24.7."]}, "run_times": {"this_property": ["r²SCAN+rVV10 single point with band energies, 7 runs (12 atoms, 135 k-points): from 11 s (bands at 68 k-points) to 96 s (bands at 1,241 k-points) on 16 vCPUs, summing to 5.0 min.", "BoltzTraP2, band interpolation and Boltzmann transport, 4 runs (12 atoms): from 3 s (6 bands, 165 irreducible k-points) to 14 s (7 bands, 1,241 irreducible k-points) on 4 vCPUs (Intel Xeon), summing to 29 s.", "Together these used 81 vCPU-minutes."]}}